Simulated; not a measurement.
{"formula": "RbCe2CuS4", "space_group": "Cmcm", "property": "refractive index and optical absorption", "method": {"name": "r²SCAN+rVV10 by independent particles, moved to HSE06's gap, without excitons, local fields, phonons or spin–orbit coupling", "program": "dft", "known_error": "We have no test on magnets, and in our tests on 54 other crystals with direct gaps over 1.2 eV, it missed the refractive index measured below the gap by 3% on average."}, "notes": ["Spin–orbit coupling, which is left out, splits a partly filled f shell, and may change the gap and this spectrum markedly.", "The onsets share the error of HSE06's gap. We have no test on such magnets, and in our tests on 44 magnetic insulators of 3d metals HSE06 missed the measured gap by 0.7 eV on average.", "The remaining notes are on the crystal's structure and ground state.", "r²SCAN leaves the 4f electron of trivalent Ce at the Fermi level, which can make an insulator a metal. A partly filled 4f shell has several states in r²SCAN, and a calculation can end in one that is up to 0.1 eV per atom above the lowest.", "Beside the open 4f shell of trivalent Ce, Eu or Yb, the gap in r²SCAN+rVV10 usually opens at the 4f levels, and was 4 to 8 times too narrow in our tests on five oxides.", "r²SCAN+rVV10 can choose the wrong magnetic order, or give one to a crystal that really has none."], "caution": "Some of these results are doubtful; see the notes after them.", "structure": {"cell": {"a": 4.105, "b": 14.133, "c": 13.992}, "sites": [["Rb", "4c", 0, 0.1044, 0.25], ["Ce", "8f", 0, 0.3654, 0.0601], ["Cu", "4c", 0, 0.8342, 0.25], ["S", "4a", 0, 0, 0], ["S", "4c", 0, 0.4222, 0.25], ["S", "8f", 0, 0.2606, 0.6144]], "relaxed_in": "r²SCAN+rVV10", "starting_structure": "a calculated one, made by putting other elements into a structure from the Materials Project or the Crystallography Open Database and relaxing it with the learned potential PET-OMat"}, "values": {"refractive_index_at_long_wavelengths": 2.26, "electronic_permittivity": 5.1, "refractive_index_at_589_nm": 2.39, "refractive_index_at_589_nm_by_polarisation": {"along a": 2.38, "along b": 2.32, "along c": 2.46}, "birefringence_at_long_wavelengths": 0.111, "birefringence_at_589_nm": 0.134, "abbe_number": null, "onset_of_direct_absorption_at_1_per_μm_eV": 2.42, "onset_above_band_gap_eV": 0.4, "onset_of_direct_absorption_at_10_per_μm_eV": 4.1, "direct_absorption_at_589_nm_per_μm": 0.77, "efficiency_of_an_ideal_solar_cell_0.5_μm_thick_by_direct_absorption_percent": 14.2}, "ground_state": {"method": "r²SCAN+rVV10", "program": "dft", "energy_above_hull_meV_per_atom": 0, "magnetic_order": "antiferromagnetic", "kind_of_order_is_decided_in_this_method": false}, "notes_on_the_results": {"notes": ["Every transition is moved up by 1.71 eV, which makes the least direct gap 2.02 eV, as in HSE06. That is also its band gap.", "The transition across r²SCAN+rVV10's least direct gap is forbidden or nearly so: its Kane energy 2|p|²/m is under 0.01 eV. The first transition at that point whose mean Kane energy is 1 eV or more lies 2.36 eV higher.", "Direct absorption that is under 1 per μm, but can still matter in a thick piece, begins at the least direct gap of 2.02 eV.", "Some polarisation reaches 1 per μm at 2.05 eV, and at 2.60 eV all of them do, a spread of 0.55 eV. By axis, it is first reached at 2.60 eV along a, 2.05 eV along b and 2.15 eV along c. In between, the strongest absorption falls back to 0.94 per μm, at 2.32 eV.", "Up to 9 eV, the mean ε₂, smoothed by 0.1 eV, has peaks of 0.38 at 2.7 eV and 5.6 at 5.0 eV.", "Light of 589 nm lies above the direct gap, so the index there is the real part of a complex one, which we haven't tested and which can change fast with the wavelength. The mean index rises by 0.0814 from 656 to 486 nm, for an Abbe number of 17.0, which doesn't count, since the crystal absorbs at or near those wavelengths.", "Sunlight (AM1.5G) offers 14.1 mA/cm² above the band gap of 2.02 eV, of which a film 500 nm thick on a mirror, with no reflection at its front, absorbs 9.0. With only the radiative loss of a perfect absorber with that gap, a film's efficiency would be 14.2%. That is as uncertain as the absorption near the edge.", "The shift exceeds the gap that it corrects, so the strength of the absorption near the edge is uncertain. Where that absorption is strong, the index is uncertain too, even at long wavelengths. In a magnet one shift for all transitions is crude, and those within an ion's own shell, which colour many such crystals, are missing. r²SCAN+rVV10 misplaces the f levels of Ce, so the transitions from or to them are unreliable.", "The remaining notes are on the crystal's structure and ground state.", "The magnetic order is undecided, since the lowest states are too close to rank with confidence.", "The gap depends on the order: in r²SCAN+rVV10 and on the same k-points, another state, with a net moment of 1.0 μB per formula unit, has a gap that is 0.09 eV narrower."]}, "run_times": {"this_property": ["HSE06 single point with band energies (32 atoms, 10 k-points, bands at 7 k-points, spin-polarised): 23 min on 32 vCPUs (Intel Xeon).", "r²SCAN+rVV10 single point with independent-particle optics, 2 runs (32 atoms, 48 k-points, spin-polarised): 3.8 min (1 k-point for the optics, 136 empty bands) and 42 min (243 empty bands, k·p interpolation between the k-points) on 16 vCPUs.", "Together these used 24 vCPU-hours."]}}